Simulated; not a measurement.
{"formula": "K2BeF4", "space_group": "Pnma", "property": "lattice thermal conductivity", "of": {"temperature_K": 300}, "method": {"name": "the phonons' Boltzmann equation with three-phonon, four-phonon and isotope scattering, and wave-like tunnelling between branches, on forces from r²SCAN", "program": "The DFT code, phono3py 4.13 and FourPhonon 1.3, with our own scripts for the force constants", "known_error": "In our tests near 300 K, some in PBEsol, crystals that were too anharmonic for this method or had imaginary modes came out at 0.3 to 4 times the measured value."}, "notes": ["An element's sites are numbered in the order in which the structure lists them.", "Wavevectors q are in the reciprocal axes of the conventional cell.", "The remaining notes are on the crystal's structure and ground state.", "The gap of a halide in r²SCAN is typically 25 to 35% too narrow, by our tests."], "caution": "Some of these results are doubtful; see the notes after them.", "values": {"conductivity_W_per_m_K": null}, "structure": {"cell": {"a": 7.286, "b": 5.614, "c": 9.802}, "sites": [["K", "4c", 0.0143, 0.25, 0.1906], ["K", "4c", 0.3424, 0.25, 0.9075], ["Be", "4c", 0.2656, 0.25, 0.5799], ["F", "4c", 0.1919, 0.25, 0.4307], ["F", "4c", 0.4772, 0.25, 0.5856], ["F", "8d", 0.1893, 0.0252, 0.6517]], "relaxed_in": "r²SCAN", "starting_structure": "a measured one from the Crystallography Open Database"}, "ground_state": {"method": "r²SCAN", "program": "dft", "energy_above_hull_meV_per_atom": 0, "magnetic_order": "none"}, "notes_on_the_results": {"notes": ["The conductivity isn't settled, since the calculation gives its phonons a mean width of 14.9% of their frequencies, which is too wide for the method, whose limit is 8%. That width may be the method's error, since the crystal has stiff bonds, with phonons up to 903 cm⁻¹, and where such bonds swing, as in a molecular ion, this method can overstate four-phonon scattering. Without four-phonon scattering, whose calculated rates are unsure once they are so high, the mean width would be 5.5%. The fitted force constants give no imaginary phonon.", "The solution itself came to 0.67 W/(m K), as a mean over directions. That and the figures below may be far off, and count as no values. In our tests, crystals that were too anharmonic mostly came out at 0.4 to 0.9 times their measured conductivities, but CuI at 4 times. The force constants were fitted to the forces in 50 randomly displaced supercells, with Born charges found by perturbation theory with r²SCAN.", "By direction, the solution came to 0.68 W/(m K) along a, 0.68 along b and 0.64 along c.", "The heat capacity is 2.36 MJ/(m³ K). In displacements as large as classical thermal motion's, the cubic forces are 21% of the harmonic ones. The strongest bonds set that figure, which says little of a loosely held atom. Over all the modes, most of which carry little heat, the phonons' widths are on average 14.9% of their frequencies, and would be 5.5% without four-phonon scattering. Four-phonon collisions make 34% of the scattering of those that carry the heat.", "Half of the heat is carried by phonons below 45 cm⁻¹, and nine tenths below 198, in a spectrum that reaches 903 and whose widest gap runs from 566 to 803. Half is carried by free paths of over 2.7 nm, in modes that hold 0.63% of the heat capacity. Half is carried by phonons that are faster than 2.4 km/s, and half by those that live longer than 0.83 ps. These medians follow whichever modes still carry the heat, so more scattering can raise them.", "By frequency, in steps of 50 cm⁻¹ from zero, the shares of the heat are 53, 19, 11, 6, 4 and 1%, with 4% above 300. By branch, counted from the lowest at each wavevector, the first 6 carry 15, 34, 9, 6, 2 and 1%, and the other 78 together 33%.", "These are the 8 modes with the largest shares of the heat on this mesh of 175 wavevectors, each with its number of equivalent wavevectors, its frequency, speed and lifetime, and their joint share: branch 2 at q = (1/5, 0, 0), ×2, 26 cm⁻¹, 2.8 km/s, 8.9 ps, 6.3%; branch 2 at q = (0, 0, 1/5), ×2, 19 cm⁻¹, 2.8 km/s, 13 ps, 5.9%; branch 3 at q = (0, 0, 1/5), ×2, 31 cm⁻¹, 4.4 km/s, 4.2 ps, 5.1%; branch 2 at q = (0, 1/7, 1/5), ×4, 30 cm⁻¹, 2.6 km/s, 4.6 ps, 4.3%; branch 2 at q = (0, 1/7, 0), ×2, 23 cm⁻¹, 2.7 km/s, 6.7 ps, 4.1%; branch 2 at q = (1/5, 0, 1/5), ×4, 30 cm⁻¹, 2.6 km/s, 3.4 ps, 3.3%; branch 1 at q = (1/5, 1/7, 0), ×4, 32 cm⁻¹, 2.6 km/s, 2.1 ps, 2.1%; branch 1 at q = (1/5, 0, 0), ×2, 25 cm⁻¹, 2.7 km/s, 3.0 ps, 2.0%. The modes nearest Γ also stand for the longer waves that the mesh misses, so their shares, and those of the lowest frequencies, depend on the mesh. The four-phonon rates are sampled at random, so the lifetime and share of a mode that is scattered mostly that way can be far off.", "It would be 51% higher without four-phonon scattering, the same with one isotope of each element, and the same by relaxation times. Tunnelling between modes gives 59% of it, or 0.40 W/(m K), which is left out of the shares of the heat above. Our own correction for the longest sound waves, which phono3py's mesh samples poorly, gives 7% of the conductivity. In grains of 100 nm, whose walls scatter every phonon, it is 0.65 W/(m K), or 97% as much. That includes 0.40 W/(m K) of tunnelling, which was calculated again with the walls' scattering added to the modes' widths. Of the heat in those grains, tunnelling aside, half is carried below 51 cm⁻¹ and nine tenths below 202, and the lowest three branches carry 55%. With tunnelling, the conductivity within such a grain is 0.66 W/(m K) along a, 0.67 along b and 0.61 along c. Tunnelling isn't calculated again for the mean values without four-phonon scattering and with one isotope of each element, but is held at 0.40 W/(m K).", "By the fitted force constants, the lowest optical mode at Γ is 48 cm⁻¹, moving the atoms mostly along b, with 73% of its kinetic energy on F (48% on F2 and 20% on F3) and 25% on K (14% on K1 and 10% on K2); and the lowest mode of the waves that double the cell, at q = (0, 0, 1/2), is 34 cm⁻¹, moving the atoms mostly along b, with 57% of its kinetic energy on F (27% on F3 and 23% on F2) and 38% on K (19% on K1 and 19% on K2). Under 40 cm⁻¹ the fit can be off by tens of cm⁻¹, and can hide a weak instability. A mode can be low because its atoms are heavy, so these shares needn't show which atom is held most loosely.", "At 300 K its phonons are strongly damped. Heat then also shifts their frequencies, which is left out, and can change the value by a third or more. The widths and the four-phonon share may be too high, and the conductivity too low, since the crystal has stiff bonds, with phonons up to 903 cm⁻¹, and where such bonds swing, as in a molecular ion, this method can overstate four-phonon scattering.", "A separate calculation of its harmonic spectrum, by frozen waves, found no imaginary mode at its own wavevectors.", "The remaining notes are on the crystal's structure and ground state.", "Learned potentials relaxed some other structures of this formula and put them higher, and DFT didn't calculate them, so one may still be lower."]}, "run_times": {"this_property": ["Drawing of randomly displaced supercells: 3 s on 4 vCPUs (AMD EPYC).", "r²SCAN single point, 54 runs: from 8 s (84 atoms, 3 k-points) to 33 s (140 atoms, 6 k-points) on 16 vCPUs (AMD EPYC), summing to 14 min.", "r²SCAN DFPT permittivity and Born charges with their ground state (28 atoms, 24 k-points, further k-points of its own for the field's response): 15 s on 16 vCPUs (AMD EPYC).", "phono3py and FourPhonon, phonon Boltzmann transport with three-phonon scattering and randomly sampled four-phonon processes, after a fit of force constants to given forces (28 atoms, 175 three-phonon q-points): 4.2 min on 16 vCPUs (Intel Xeon).", "Together these used 5.0 vCPU-hours."]}}